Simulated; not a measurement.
{"formula": "LaSnSb", "space_group": "Cmcm", "property": "relaxed structure and formation energy", "method": {"name": "r²SCAN+rVV10", "program": "dft"}, "notes": ["A learned potential took the relaxation's first steps, and DFT finished it. No distortion of lower symmetry was looked for, except any that an order of spins or orbitals brings, so the crystal may be unstable against one.", "The values with spin–orbit coupling rest on a further run, with no atom moved. All the others leave it out.", "The hull is built from a list of measured and predicted phases of these elements, in the same method. Most of those were relaxed by a learned potential and then loosely by DFT, which in a few left the potential's cell as it was.", "The states at the Fermi level are averaged over about 0.1 eV.", "The formation energy is relative to double hcp La, grey Sn and rhombohedral Sb.", "Our list of phases has no other structure of this formula, so none was compared."], "structure": {"cell": {"a": 4.563, "b": 17.303, "c": 4.415}, "sites": [["La", "4c", 0, 0.1013, 0.25], ["Sn", "4c", 0, 0.7492, 0.25], ["Sb", "4c", 0, 0.4343, 0.25]], "relaxed_in": "r²SCAN+rVV10", "before_relaxation": {"source": "a calculated one from the Alexandria database", "space_group": "Cmcm", "cell": {"a": 4.621, "b": 17.074, "c": 4.461}, "sites": [["La", "4c", 0, 0.0994, 0.25], ["Sn", "4c", 0, 0.7495, 0.25], ["Sb", "4c", 0, 0.4313, 0.25]]}}, "values": {"formation_energy_eV_per_atom": -0.883, "energy_above_hull_meV_per_atom": 130, "cohesive_energy_eV_per_atom": 4.38, "band_gap_eV": 0.0, "states_at_fermi_level_per_eV_per_atom": 0.45, "unenhanced_sommerfeld_coefficient_mJ_per_K2_per_mol_of_atoms": 1.05, "density_g_per_cm3": 7.23, "volume_Å3_per_atom": 29.05, "magnetic_order": "none", "formation_energy_with_spin_orbit_eV_per_atom": -0.888, "band_gap_with_spin_orbit_eV": 0.0, "states_at_fermi_level_with_spin_orbit_per_eV_per_atom": 0.44, "dimensions_of_bonding": 3, "is_polar": false, "nearest_neighbours_Å": {"Sb–Sb": 3.17, "Sn–Sn": 3.17, "La–Sb": 3.23}, "neighbours": {"La": "6 Sb (4 at 3.23 and 2 at 3.68 Å) and 4 Sn (2 at 3.40 and 2 at 3.43 Å)", "Sn": "4 Sn at 3.17 Å and 4 La (2 at 3.40 and 2 at 3.43 Å)", "Sb": "2 Sb at 3.17 Å and 6 La (4 at 3.23 and 2 at 3.68 Å)"}, "shortest_distances_of_other_pairs_Å": {"Sn–Sb": 3.87}, "lowest_mixture_of_other_formulas": [{"formula": "LaSb", "space_group": "Fm-3m", "share_of_atoms": 0.667, "formation_energy_eV_per_atom": -1.52, "structure_is_from": "the Materials Project"}, {"formula": "Sn", "share_of_atoms": 0.333}], "energy_above_that_mixture_meV_per_atom": 130}, "notes_on_the_results": {"notes": ["No lower state came from starting with parallel or opposed spins."], "on_the_method": {"known_error": "On compounds with a large volume per atom in our tests, it missed measured formation enthalpies by 0.06 eV per atom and volumes by 1.7% on average. Its competing phases and elements may have used any of our builds. Put on one zero, their energies agreed within 0.13 meV per atom in nine of ten, but about one magnetic run in fifty ended in another state."}}, "run_times": {"relaxation_and_ground_state": ["The learned potential PET-MAD, first guess at the structure, which DFT may not use (6 atoms): 12 s on 4 vCPUs (Intel Xeon).", "r²SCAN+rVV10 single point, 9 runs (6 atoms): from 5 s (216 k-points, light settings) to 13 s (196 k-points, spin-polarised, light settings) on 4 vCPUs (AMD EPYC), summing to 81 s.", "r²SCAN+rVV10 single point, 4 runs (12 atoms, spin-polarised, light settings): from 9 s (108 k-points) to 12 s (120 k-points) on 16 vCPUs, summing to 43 s.", "r²SCAN+rVV10 relaxation, 2 runs (6 atoms): 11 s (224 k-points, 7 steps) and 12 s (512 k-points, 5 steps) on 16 vCPUs (AMD EPYC).", "r²SCAN+rVV10 single point with band energies (6 atoms, 280 k-points, bands at 238 k-points): 7 s on 16 vCPUs (AMD EPYC).", "r²SCAN+rVV10 single point with density of states (6 atoms, 100 k-points, 800-point k-mesh for the density of states): 13 s on 4 vCPUs (AMD EPYC).", "r²SCAN+rVV10+SOC single point with density of states (6 atoms, 100 k-points, 800-point k-mesh for the density of states): 19 s on 16 vCPUs (AMD EPYC).", "Together these used 32 vCPU-minutes."]}}